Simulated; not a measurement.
{"formula": "KSrCuBr4", "space_group": "P2_1/m", "property": "orbital make-up of the electronic states", "method": {"name": "r²SCAN+rVV10, with Löwdin's projections of the states", "program": "our DFT code", "known_error": "In our tests on 61 crystals, our DFT code and VASP agreed within 0.05 eV on a centre and 1 point on a share nine times in ten, but another choice of orbitals often changes a share by 10 to 60% of itself, and typically moves a centre by 0.1 eV, or by 0.3 for an early metal's d and 0.7 for a metal's p."}, "notes": ["Our DFT code projects the states on free atoms' orbitals, made orthogonal by Löwdin's method, and our own script averages over energy, so counts and shares are approximate.", "A shell's centre is the mean energy of the middle 80% of its filled states, over all its element's atoms, and its marks are the means around their 10% and 90% points. Its count includes its share of the bonds, so a formally empty shell has one too.", "Energies are from the valence-band top, and states are counted down to −12 eV, or −17 for K 3p and Br 4p. A shell may have gaps between its marks, so its centre is a mean and needn't be a level. Weight in a distant band can pull a mark far out, and the centre too.", "The shares of the highest filled and the lowest empty state are means over any states that are degenerate with them. Those within 0.3 eV can differ, since a flatter band nearby can outweigh that state.", "The empty d shell of Sr is projected on for the shares, and not for the counts.", "The d shell of Sr is wide enough to take in part of the neighbours' states, so its weight in the filled states can be too high.", "These states are calculated without spin–orbit coupling, which would split Br 4p.", "The remaining notes are on the crystal's structure and ground state.", "r²SCAN binds monovalent Cu in halides too weakly against divalent Cu and the metal, by 0.3 to 0.5 eV for each Cu atom in our tests against measurement. So it makes the real CuCl, CuBr and CuI unstable, and halides with less Cu too stable.", "r²SCAN+rVV10 puts Cu's and Ag's filled d levels too high, so such a compound's gap is typically 1 to 2 eV too narrow, and can close."], "caution": "Some of these results are doubtful; see the notes after them.", "values": {"filled_shells": {"K 3p": {"electrons_per_atom": 6.0, "centre_eV": -13.82, "lower_mark_eV": -13.9, "upper_mark_eV": -13.8}, "Cu 3d": {"electrons_per_atom": 9.9, "centre_eV": -0.75, "lower_mark_eV": -3.1, "upper_mark_eV": -0.2}, "Br 4p": {"electrons_per_atom": 5.7, "centre_eV": -3.26, "lower_mark_eV": -4.4, "upper_mark_eV": -1.8}}, "shares_within_0.3_eV_of_the_valence_band_top_percent": {"Cu 3d": 73, "Br 4p": 24, "Sr 4d": 1, "the rest": 2}, "shares_within_0.3_eV_of_the_conduction_band_bottom_percent": {"Br 4p": 6, "Sr 4d": 5, "the rest": 88}, "shares_of_the_highest_filled_state_percent": {"Cu 3d": 67, "Br 4p": 31, "the rest": 1}, "shares_of_the_lowest_empty_state_percent": {"Br 4p": 4, "Sr 4d": 3, "the rest": 92}}, "structure": {"cell": {"a": 6.877, "b": 7.184, "c": 8.862, "beta": 108.63}, "sites": [["K", "2e", 0.2353, 0.25, 0.0558], ["Sr", "2e", 0.2348, 0.25, 0.559], ["Cu", "2e", 0.7673, 0.25, 0.6844], ["Br", "2e", 0.569, 0.25, 0.4046], ["Br", "2e", 0.5851, 0.25, 0.8742], ["Br", "4f", 0.0145, 0.5077, 0.7325]], "relaxed_in": "r²SCAN+rVV10", "starting_structure": "a calculated one from the Alexandria database"}, "ground_state": {"method": "r²SCAN+rVV10", "program": "our DFT code", "energy_above_hull_meV_per_atom": 29, "magnetic_order": "none"}, "notes_on_the_results": {"notes": ["The highest energy at which K 3p holds most of the states is −13.72 eV, and the next band begins 8.55 eV above that.", "The rest of the states lies in shells that aren't named, such as most elements' outer s, or in no orbital, as between the atoms. At the conduction-band bottom it is so large that the named shells are a poor description. Most metals' empty p shells aren't projected on, so their neighbours' counts and shares take in part of that weight."]}, "run_times": {"this_property": ["Our DFT code, r²SCAN+rVV10 single point with density of states, 2 runs (14 atoms, 48 k-points, 504-point k-mesh for the density of states): 58 to 83 s each on 16 vCPUs (Intel Xeon).", "Of these, the runs added for the analysis of the shells (methods run: r²SCAN+rVV10) used 22 vCPU-minutes.", "Of these, the runs added for the analysis of the band edges (methods run: r²SCAN+rVV10) used 15 vCPU-minutes.", "A calculation may also rest on runs that weren't added for it."]}}